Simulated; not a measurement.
{"fragment": "Ru(dmbd)(CO)3", "formula": "RuC9H10O3", "abbreviations": {"dmbd": "2,3-dimethylbutadiene, C6H10"}, "face": "Ru(0001)", "about": "Part of a network of reactions for the thermal atomic layer deposition of Ru on itself. The slab was cut from the crystal at rev-vdW-DF2's lattice (a = 2.711, c = 4.276 Å), and is 6.4 Å thick, with its lowest 50% of atoms held. In rev-vdW-DF2's tests of this slab with Cl, CO and an adatom, a finer k-mesh than the energies' moved an energy of adsorption by up to 0.01 eV (0.5%), a wider cell (where the site was the same) by 0.01 eV (0.6%), and more held layers by 0.07 eV (3.3%), where the percentages are of those energies' mean size.", "method": "Plane-wave PAW DFT. rev-vdW-DF2 made the structures and vibrations, from starts that learned potentials proposed, and r²SCAN+rVV10, optB88-vdW and RPBE are single points on those structures. optB88-vdW is close kin to rev-vdW-DF2, so their agreement shows little, and RPBE has no dispersion, so it binds large fragments too weakly. A star marks what is adsorbed. Each fragment is alone in its cell on a clean face, where a film that grows is crowded and rough. Energies are electronic, with no zero-point energy unless they say so. The slab is Ru100, with its lowest 50 atoms held, in a cell of 1.59 nm² by 25 Å, with a dipole correction. Its k-mesh is 2×2 shifted for structures and 3×3 shifted for energies, which are extrapolated from a Gaussian smearing of 0.2 eV. Each energy had a search for lower electronic states. rev-vdW-DF2's also tested for a magnet, and the other methods have spin only where it found one. Free molecules and solids were relaxed in rev-vdW-DF2 too, in cells and meshes of their own, and each method has one cutoff for them and the slab. Atoms count as bonded within 1.22 times the sum of their covalent radii plus 0.1 Å, and hollows of different stacking aren't told apart. Wavenumbers are with the slab held still, so by the reduced mass the stretch of a bond to one of its atoms is too low, by up to about half where that atom is much the lighter.", "search": "The learned potential PET-MAD relaxed 64 starts, which were made by bringing the free molecule down onto the face, and as that could put its centre on the slab, 48 more that were docked. It then tried 32 changes to the lowest. Another learned potential relaxed 96 more starts. DFT relaxed 4 of the proposed structures.", "known_errors": ["Against 9 binding energies of H, O and small molecules on Ru, Rh and Ir, derived from measurements, the mean absolute error was 0.33 eV (29% of the mean size) in rev-vdW-DF2, 0.49 (43%) in r²SCAN+rVV10, 0.33 (29%) in optB88-vdW and 0.29 (25%) in RPBE. In rev-vdW-DF2, all of them were too strong. RPBE's error is mostly that of NH₃ and two alkanes, which it binds too weakly or not at all. In rev-vdW-DF2, 7 differences between them of over 0.2 eV (0.61 on average) were 25% off, and 100% had the right sign. So rev-vdW-DF2 missed our pass mark (0.2 eV and 25%, with differences under 50% off and 85% right in sign). Trends between faces are barely tested. No measured case had a halogen, a precursor or a large ligand, or was on Mo or a compound.", "In all 26 whole reactions that were checked against tabulated enthalpies (of metal halides, carbonyls and RuO₄), all four methods put the way from the gaseous precursor to the film too far uphill, by a mean 1.6 to 1.9 eV a molecule (47% to 57% of the mean size). Their spread doesn't show this error, and how it's shared among the steps is unknown.", "A random 75 early fragments were searched again, about three times as hard and from another seed. In rev-vdW-DF2 that found a state over 0.1 eV lower (3% of a mean formation energy) in 6 of them, by at most 0.8 eV. The larger ones among them had had about 50 to 65 starts on PET-MAD, where later ones have 112."], "first_starts_that_became_something_else_on_PET-MAD": {"Ru(dmbd)(CO)2* + CO*": 2}, "adsorption_energy_eV": {"reaction": "Ru(dmbd)(CO)3(g) → Ru(dmbd)(CO)3*", "rev-vdW-DF2": -3.77, "r²SCAN+rVV10": -4.39, "optB88-vdW": -3.63, "RPBE": -0.92, "range": "3.47 eV, 109% of their mean size (0.76 eV without RPBE)", "signs": "agree"}, "formation_energy_eV": {"reaction": "Ru(solid) + 9 CH4(g) + 3 H2O(g) → Ru(dmbd)(CO)3* + 16 H2(g)", "rev-vdW-DF2": 7.43, "r²SCAN+rVV10": 8.26, "optB88-vdW": 7.23, "RPBE": 11.27, "range": "4.04 eV, 47% of their mean size (1.03 eV without RPBE)", "signs": "agree"}, "desorption": {"about": "Whole, by detailed balance with an ideal gas, assuming that every collision sticks with no barrier, on 15 sites a nm². It may react sooner. The adsorbate's atoms vibrate harmonically on a rigid slab, with imaginary modes and those under 50 cm⁻¹ raised to that, which understates the entropy of what is loosely bound.", "°C": [200, 300, 400], "rev-vdW-DF2_zero_point_change_on_adsorbing_eV": -0.09, "free_energy_of_adsorption_at_10_Pa_eV": {"rev-vdW-DF2": [-2.23, -1.9, -1.57], "r²SCAN+rVV10": [-2.85, -2.52, -2.19], "optB88-vdW": [-2.1, -1.77, -1.44], "RPBE": [0.61, 0.95, 1.27]}, "log10_rate_constant_per_s": {"rev-vdW-DF2": [-20.1, -13.1, -8.2], "r²SCAN+rVV10": [-26.7, -18.5, -12.8], "optB88-vdW": [-18.6, -11.9, -7.1], "RPBE": [10.2, 12.0, 13.2], "range": [36.9, 30.5, 26.0], "range_without_RPBE": [8.1, 6.6, 5.7]}}, "in_rev-vdW-DF2": {"bonded": "Ru to 3 Ru; C to 1 Ru (×2); C to 3 Ru; C to 2 Ru; O to 1 Ru", "bonds_to_the_slab_Å": {"Ru1–Ru(s)": [2.61, 2.7, 2.73], "C11–Ru(s)": [2.22], "C18–Ru(s)": [2.04, 2.07, 2.13], "C20–Ru(s)": [2.04, 2.44], "O21–Ru(s)": [2.25], "C22–Ru(s)": [2.09]}, "own_bonds_Å": {"Ru1–C2": 2.21, "Ru1–C5": 2.21, "C2–C5": 1.42, "C5–C6": 1.51, "Ru1–C10": 2.35, "C5–C10": 1.45, "C10–C11": 1.48, "C10–C14": 1.51, "Ru1–O19": 2.3, "C18–O19": 1.25, "Ru1–C20": 1.94, "C20–O21": 1.24, "Ru1–C22": 2.06, "C22–O23": 1.18}, "bader_charge_e": -1.08, "bader_charges_e": {"Ru1": 0.66, "C2": -0.13, "C5": -0.06, "C6": 0.03, "C10": -0.08, "C11": -0.18, "C14": 0.03, "C18": 0.41, "O19": -1.07, "C20": 0.53, "O21": -1.1, "C22": 0.77, "O23": -1.09}, "work_function_eV": {"clean": 5.29, "with_it": 4.91}, "d_band_centre_of_the_bonded_atoms_when_clean_eV": -1.46, "largest_move_of_a_slab_atom_Å": 0.14, "wavenumbers_cm-1": "55 65 73 81 109 121 164 165 178 189 195 206 240 245 260 272 287 294 321 330 356 374 378 395 403 410 426 444 461 478 494 531 575 589 706 741 868 893 934 964 981 1001 1012 1018 1160 1185 1306 1344 1362 1364 1384 1403 1421 1433 1437 1448 1467 1481 1794 2860 2917 2934 2940 2981 2993 3032 3050 3077 3132", "poses_and_their_eV_above_it_on_the_structures_mesh": [["Ru to 3 Ru; C to 1 Ru (×2); C to 3 Ru; C to 2 Ru; O to 1 Ru", 0.0], ["Ru to 3 Ru; C to 3 Ru (×3); O to 1 Ru (×3)", 0.11]], "structure_Å": "Ru1 0.00 0.00 2.20; C2 -0.12 -0.10 4.41; H3 -0.77 0.60 4.93; H4 0.94 -0.05 4.68; C5 -0.69 -1.28 3.86; C6 -2.17 -1.55 4.05; H7 -2.68 -1.87 3.13; H8 -2.68 -0.66 4.43; H9 -2.29 -2.36 4.79; C10 0.15 -2.18 3.09; C11 -0.44 -3.25 2.27; H12 0.07 -4.21 2.45; H13 -1.52 -3.40 2.42; C14 1.58 -2.44 3.48; H15 1.60 -3.36 4.09; H16 2.05 -1.64 4.06; H17 2.21 -2.63 2.59; C18 2.56 0.08 1.37; O19 2.26 0.22 2.57; C20 -1.86 0.35 1.79; O21 -2.82 1.03 2.18; C22 0.12 2.06 2.18; O23 0.25 2.94 2.96; Ru(s) 1.21 -0.68 -0.01; Ru(s) -0.11 1.76 0.12; Ru(s) -1.50 -0.67 0.06; Ru(s) -0.16 -3.00 0.09; Ru(s) 3.96 -0.67 0.09; Ru(s) 2.60 1.75 0.05; Ru(s) -2.91 1.70 0.03"}, "doubts": ["Some of these results are doubtful; see the notes after them."], "notes_on_the_results": {"doubts": ["It has a ligand that touches its Ru only by another atom than the usual C, which is 2.70 Å away.", "In DFT 1 of its 4 starts didn't stay whole, and the lowest of those became Ru(dmbd)(CO)2* + CO*, so this minimum may be a high and short-lived one, whose energy is no guide to how strongly the face binds it."]}, "run_times": ["a search for a fragment's poses with the learned potential PET-MAD (123 atoms): 978 s on 16 vCPUs (AMD EPYC).", "relaxations with a learned potential, and not DFT (123 atoms): 29 s on one shared H100.", "rev-vdW-DF2 relaxation of a slab, 5 runs (100 to 123 atoms): 82 to 614 s each on 16 vCPUs (AMD EPYC).", "rev-vdW-DF2 single point on a slab, with a search for lower electronic states, 3 runs (100 to 123 atoms): 47 to 779 s each on 16 vCPUs (AMD EPYC).", "r²SCAN+rVV10 single point on a slab, with a search for lower electronic states, 2 runs (100 to 123 atoms): 266 to 337 s each on 16 vCPUs (AMD EPYC).", "optB88-vdW single point on a slab, with a search for lower electronic states, 2 runs (100 to 123 atoms): 78 to 144 s each on 16 vCPUs (AMD EPYC).", "RPBE single point on a slab, with a search for lower electronic states, 2 runs (100 to 123 atoms): 54 to 114 s each on 16 vCPUs (AMD EPYC).", "rev-vdW-DF2 force constants of an adsorbate by finite differences in the DFT code, 4 runs (123 atoms): 1,115 to 1,595 s each on 16 vCPUs (AMD EPYC)."]}